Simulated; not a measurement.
{"formula": "LiTl2GdCl6", "space_group": "P-1", "property": "electric field gradients and quadrupole couplings", "method": {"name": "r²SCAN+rVV10", "program": "dft", "known_error": "In our tests on 74 crystals, none a known magnet or with a U, 83 quadrupole couplings lay typically 10% from the measured ones, but small ones can be far off, and in four salts with nearly degenerate d orbitals Fe's Mössbauer splittings were mostly 1.6 to 3 times too large."}, "notes": ["The gradients are for atoms at rest. Vzz is the tensor's principal value of largest size. A coupling is the size of eQVzz/h, for the isotope's tabulated quadrupole moment Q (Stone, IAEA, INDC(NDS)-0833, 2021). A site's number counts its element's sites in the structure's order.", "Spin–orbit coupling is left out, which can move the gradients at and beside Tl and Gd. In our tests it moved some heavy elements' by next to nothing, and Bi's in Bi₂Se₃ by over half.", "The gradient at Gd is less sure than the known error says: in our tests on three metals, Gd's was 0.4 to 1.6 times the measured one.", "We haven't compared a gradient at Tl with measurement, so the known error doesn't cover it.", "The gradients are those of the magnetic state, whose order, uneven filling of the orbitals or slight distortion can give a site a gradient or an asymmetry that the structure's symmetry forbids. Where it makes a site's atoms differ, the largest is given. An NQR line leaves out the hyperfine field of that order, which would split it.", "The remaining notes are on the crystal's structure and ground state.", "Without spin–orbit coupling, the gap in r²SCAN+rVV10 of a halide of Tl or Pb is typically about 10% too narrow.", "With spin–orbit coupling a gap in r²SCAN+rVV10 is usually too narrow, so it needn't be nearer the real one than the gap without.", "r²SCAN+rVV10 can choose the wrong magnetic order, or give one to a crystal that really has none."], "caution": "The crystal's structure or ground state is in some doubt; see the notes after the results.", "structure": {"cell": {"a": 7.249, "b": 7.247, "c": 7.092, "alpha": 119.07, "beta": 119, "gamma": 58.57}, "sites": [["Li", "1h", 0.5, 0.5, 0.5], ["Tl", "2i", 0.2461, 0.2538, 0.744], ["Gd", "1a", 0, 0, 0], ["Cl", "2i", 0.2003, 0.8009, 0.3154], ["Cl", "2i", 0.242, 0.2634, 0.2616], ["Cl", "2i", 0.3224, 0.6928, 0.8077]], "relaxed_in": "r²SCAN+rVV10", "starting_structure": "a guess, made by putting other elements into another crystal's structure, and relaxing or resizing it with learned potentials"}, "values": {"sites": {"Li": {"Vzz_1e21_V_per_m2": 0.035, "asymmetry": 0.04, "isotope": "7Li", "quadrupole_coupling_size_MHz": 0.034, "highest_NQR_line_MHz": 0.017}, "Tl": {"Vzz_1e21_V_per_m2": -6.29, "asymmetry": 0.03}, "Gd": {"Vzz_1e21_V_per_m2": 1.67, "asymmetry": 0.11, "isotope": "155Gd", "quadrupole_coupling_size_MHz": 51.2, "highest_NQR_line_MHz": 25.6}, "Cl1": {"Vzz_1e21_V_per_m2": 2.58, "asymmetry": 0.72, "Vzz_axis": "towards a neighbouring Gd", "isotope": "35Cl", "quadrupole_coupling_size_MHz": 5.1, "highest_NQR_line_MHz": 2.76}, "Cl2": {"Vzz_1e21_V_per_m2": 2.25, "asymmetry": 0.01, "Vzz_axis": "along its bonds to Gd and Li", "isotope": "35Cl", "quadrupole_coupling_size_MHz": 4.44, "highest_NQR_line_MHz": 2.22}, "Cl3": {"Vzz_1e21_V_per_m2": 2.59, "asymmetry": 0.7, "Vzz_axis": "towards a neighbouring Gd", "isotope": "35Cl", "quadrupole_coupling_size_MHz": 5.11, "highest_NQR_line_MHz": 2.76}}}, "ground_state": {"method": "r²SCAN+rVV10", "program": "dft", "energy_above_hull_meV_per_atom": 29, "magnetic_order": "ferromagnetic", "kind_of_order_is_decided_in_this_method": false}, "notes_on_the_results": {"notes": ["By Löwdin's projections, Cl1's p orbital along the axis of Vzz holds 1.81 electrons, and the two across it 1.85 each on average; Cl2's p orbital along the axis of Vzz holds 1.81 electrons, and the two across it 1.84 each on average; Cl3's p orbital along the axis of Vzz holds 1.81 electrons, and the two across it 1.85 each on average. These counts move charge from anions to cations, so they compare only between sites with like neighbours, and to about 0.03 electron. In our tests an imbalance of under 0.2 electron followed the gradient poorly.", "The remaining notes are on the crystal's structure and ground state.", "The crystal's relaxation began in space group P-1 with 20 atoms in the primitive cell, and ended within 0.03 Å of a smaller cell in that group.", "The magnetic order is undecided, since the lowest states are too close to rank with confidence. The spins lie 7.1 Å or more apart and hardly couple, so they would be paramagnetic at all but the lowest temperatures."]}, "run_times": {"this_property": ["r²SCAN+rVV10 single point with electric field gradients (20 atoms, 75 k-points, spin-polarised): 2.6 min on 16 vCPUs (Intel Xeon).", "r²SCAN+rVV10 single point (20 atoms, 75 k-points, spin-polarised): 2.1 min on 16 vCPUs (Intel Xeon).", "Together these used 76 vCPU-minutes."]}}